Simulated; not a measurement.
{"material": "amorphous Ga₂O₃", "defect": "Hf in place of Ga", "method": "These results are calculated by density functional theory, in the hybrid HSE06 unless a key names another functional. The film is modelled by 6 periodic cells, with no surface, which were chosen from 8 for a low energy and a wide gap. First the learned potential PET-MAD-S 1.6 quenched them from the melt at about 50 K/ps, with springs to keep hot anions from pairing. r²SCAN then aged each by keeping whichever of over 100 local disturbances lowered it, and r²SCAN+rVV10 relaxed it to zero stress. Plain r²SCAN then relaxed its atoms once more. Each site is a random Ga atom of a cell. The film only relaxes about the defect, and isn't melted or annealed with it, so an impurity that was there during growth may be bonded otherwise. Our plane-wave PAW DFT code relaxed each charge at fixed volume and spin, first in r²SCAN (500 eV) from distorted starts and from the neighbouring charges' structures, and then in HSE06 (450 eV) from the best of those, at the k-point (¼, ¼, ¼), with Γ too for the band edges. Spin–orbit coupling and zero-point motion are left out. Charged cells have Kumagai and Oba's correction, and vertical levels that of Gake et al., both in our own code, with the film's dielectric constants from perturbation theory in r²SCAN, at Γ in one to three of its cells.", "known_error": "In our tests, mostly on vacancies, H and main-group guests in oxides and nitrides, a site's thermodynamic level in HSE06 moved by 0.05 eV in VASP at the same structures (root mean square), by 0.2 in a cell four times as large, and by 0.2 with 60% more starts, which moved a mean of six sites by 0.1. Most hardly moved, and a few by 1 eV or more. Those starts moved HSE06's vertical levels by 0.4 eV, and formation energies in both HSE06 and r²SCAN by 0.2, apart from two sites in Si₃N₄. Where we compared them, HSE06's gaps of such cells lay from about 1.5 eV under measured ones (SiO₂ and AlN) to about 1 over (Nb₂O₅), so whether a level near an edge is in a real film's gap isn't settled.", "check_against_measurements": "In HSE06, eleven vertical levels in amorphous oxides were 0.9 eV from measured absorption, photoemission and detrapping energies (root mean square), which misses our bar of 0.6, though an absorption also has the attraction that these leave out. The error in a change was 1.2 eV, against 2.1 for predicting none. HSE06's thermodynamic levels in two silicate glasses failed against redox potentials in melts: under 80% of pairs were in order, and changes were worse than predicting none. A melt compensates each charge and these cells don't, and the errors follow the defect's charge, by about 1 eV for each unit.", "definitions": "A level is the Fermi level at which two relaxed charges are equal in energy, whatever barrier lies between them. A vertical level keeps the atoms of its first charge, and has no attraction between electron and hole. Each method's edges are its own highest filled and lowest empty levels of the same cell with nothing added. They can be tail states, and they and the film's own traps can lie on the miscoordinated atoms that a fast quench leaves. U is the level at which a charge gains an electron less that at which it loses one. It is given only at sites where every carrier is on or beside the defect, and the spin on the Hf changes in both steps with no bond between anions made or broken, so its mean needn't be the difference of the mean levels. A carrier counts as spread if under about half of it lies in a sphere of 15 atoms' volume. So small a cell can't hold a shallow, hydrogen-like state. A state with no unpaired electron is spin-restricted. Each method has its own state of each charge, which is the lowest that it found, except that one with a spread carrier has to be 0.7 eV lower to count, and one with a carrier trapped elsewhere 0.5 eV. Charges that weren't tried can be lower, as the film itself can trap further carriers. A bond is any contact within 0.45 Å of the covalent radii's sum that no third atom bridges at over 80°. Formation energies have the Fermi level at the method's own valence edge, and exchange atoms with hcp Hf and α-Ga. They leave out what the glass itself gained, where undoing the defect shows a gain. If the Hf held all the change, its formal valence would be the charge plus 3. An atom's spin or share is that in its Voronoi cell.", "charges_tried": ["+1", "0", "−1"], "site": "4 of 6", "place_angstrom": [5.75, 8.42, 4.75], "bonds_of_the_Ga_that_was_there_in_r2scan": "O at 1.82, O at 1.82, O at 1.84, O at 1.91 Å", "the_host_cells_atoms_by_number_of_bonds_in_r2scan": {"Ga": {"4": 15, "5": 23, "6": 4}, "O": {"3": 53, "4": 10}}, "structure_before_relaxing_made_from_the_r2scan_host": {"lattice_angstrom": [[10.569, -0.073, -0.268], [-0.071, 10.594, 0.08], [-0.266, 0.076, 10.57]], "positions_angstrom": {"Ga1": [0.6, 3.63, 4.98], "Ga2": [1.84, 9.27, 3.07], "Ga3": [3.6, 7.51, 6.93], "Ga4": [6.19, 9.57, 7.2], "Ga5": [1.08, 9.78, 0.24], "Ga6": [9.38, 9.26, 2.07], "Ga7": [5.06, 2.81, 3.34], "Ga8": [3.12, 1.49, 0.92], "Ga9": [7.86, 6.61, 6.37], "Ga10": [5.91, 2.19, 6.37], "Ga11": [7.28, 0.48, 4.23], "Ga12": [10.01, 6.97, 4.43], "Ga13": [1.47, 3.83, 9.96], "Ga14": [7.93, 7.07, 0.19], "Ga15": [7.8, 3.69, 4.24], "Ga16": [5.35, 0.47, 9.79], "Ga17": [3.54, 5.74, 9.87], "Ga18": [9.54, 4.31, 1.7], "Ga19": [6.12, 4.52, 1.06], "Ga20": [9.98, 2.07, 9.99], "Ga21": [9.15, 9.82, 6.56], "Ga22": [0.94, 1.61, 7.55], "Ga23": [0.95, 8.21, 8.66], "Ga24": [3.84, 2.69, 8.31], "Ga25": [8.58, 10.05, 9.67], "Ga26": [7.16, 2.46, 9.34], "Ga27": [0.76, 6.53, 0.89], "Ga28": [4.34, 7.13, 2.34], "Ga29": [9.33, 5.62, 9.03], "Ga30": [4.71, 10.16, 2.38], "Ga31": [2.49, 4.43, 2.23], "Ga32": [7.83, 1.65, 1.48], "Ga33": [2.11, 6.01, 4.49], "Ga34": [7.45, 6.41, 3.06], "Ga35": [10.12, 1.03, 3.78], "Ga36": [4.97, 4.96, 5.73], "Ga37": [6.31, 5.44, 8.51], "Ga38": [8.95, 3.47, 7.28], "Ga39": [2.84, 1.27, 5.24], "Ga40": [1.12, 9.18, 5.79], "Ga41": [4.0, 8.6, 9.93], "O42": [0.43, -0.04, 6.88], "O43": [8.92, 7.64, 2.99], "O44": [-0.41, 0.32, 0.46], "O45": [7.54, 6.81, 8.97], "O46": [5.89, 4.25, 4.35], "O47": [6.12, 6.02, 6.78], "O48": [4.56, 4.07, 2.01], "O49": [2.29, 5.37, 0.38], "O50": [9.59, 3.0, 3.75], "O51": [5.73, 6.98, 3.63], "O52": [3.86, 1.63, 9.93], "O53": [7.19, 0.71, 10.33], "O54": [4.38, 1.34, 2.3], "O55": [2.17, 10.56, 1.52], "O56": [2.04, 2.95, 1.13], "O57": [0.43, 5.53, 5.16], "O58": [4.7, 8.76, 6.19], "O59": [2.31, 4.08, 4.12], "O60": [7.86, 4.58, 2.51], "O61": [4.3, 7.1, 0.54], "O62": [6.68, 6.37, 1.3], "O63": [6.91, 2.1, 3.29], "O64": [10.26, 9.3, 9.02], "O65": [3.53, 6.12, 5.72], "O66": [3.68, 8.76, 2.95], "O67": [2.22, 9.07, 9.74], "O68": [0.75, 8.31, 1.51], "O69": [6.37, 0.44, 5.93], "O70": [5.17, 9.58, 8.74], "O71": [8.52, 0.3, 2.54], "O72": [7.92, 9.82, 7.95], "O73": [8.43, 8.77, 0.51], "O74": [5.74, 1.76, 8.3], "O75": [0.14, 10.06, 3.44], "O76": [9.33, 5.82, 0.39], "O77": [2.75, 1.69, 7.1], "O78": [1.07, 1.89, 9.39], "O79": [8.8, 1.91, 8.52], "O80": [5.22, 4.94, 9.88], "O81": [4.89, 3.67, 7.04], "O82": [0.3, 6.75, 9.53], "O83": [6.77, 2.88, 0.52], "O84": [4.49, 2.01, 4.93], "O85": [3.97, 7.07, 8.64], "O86": [7.25, 8.35, 5.93], "O87": [0.05, 3.09, 6.8], "O88": [1.87, 8.08, 7.09], "O89": [2.86, 4.19, 8.85], "O90": [5.04, 9.78, 0.63], "O91": [2.44, 10.11, 4.85], "O92": [8.91, 0.4, 5.08], "O93": [0.57, 5.19, 2.26], "O94": [6.11, 9.78, 3.55], "O95": [9.38, 2.64, 0.97], "O96": [9.92, 8.24, 5.85], "O97": [7.6, 4.12, 8.68], "O98": [9.11, 5.48, 7.18], "O99": [8.26, 5.86, 4.7], "O100": [1.15, 1.82, 4.69], "O101": [10.25, 3.99, 9.39], "O102": [7.62, 3.04, 6.01], "O103": [1.25, 7.81, 4.33], "O104": [2.91, 6.18, 2.83], "Hf105": [5.75, 8.42, 4.75]}}, "gap_in_hse06_ev": 3.67, "gap_in_r2scan_ev": 2.52, "levels": [{"charges": "+1/0", "above_valence_edge_in_hse06_ev": null, "below_conduction_edge_in_hse06_ev": null, "notes_on_hse06": ["Here there is no value, as a carrier is spread over the cell at charge 0."]}, {"charges": "0/−1", "above_valence_edge_in_hse06_ev": null, "below_conduction_edge_in_hse06_ev": null, "notes_on_hse06": ["Here there is no value, as a carrier is spread over the cell at charge 0."]}, {"charges": "+1/−1", "above_valence_edge_in_hse06_ev": 4.01, "below_conduction_edge_in_hse06_ev": -0.34, "above_valence_edge_in_r2scan_ev": 3.17, "notes_on_hse06": ["Here it lies above the conduction edge, so charge −1 is at best metastable.", "Here a carrier lies mainly on the film's atoms beyond the defect's first neighbours at charge −1, in a trap that the film has anyway or that the defect made."]}], "states_in_hse06": [{"charge": "+1", "unpaired_electrons": 0, "lowest_of_the_charges_tried_at_fermi_levels": "throughout the gap", "formation_energy_in_r2scan_ev": -5.08, "correction_included_in_hse06_ev": 0.4, "bonds_of_the_added_Hf": "O at 1.92, O at 2.02, O at 2.10, O at 2.15, O at 2.22, O at 2.23 Å", "unpaired_electrons_tried_in_either_method": [0], "starts": {"HSE06": 1, "r²SCAN": 6}, "largest_force_ev_per_angstrom": 0.021, "relaxed_positions_of_atoms_that_moved_over_0.15_angstrom": {"Ga2": [1.71, 9.07, 2.87], "Ga3": [3.59, 7.24, 7.08], "Ga4": [6.36, 9.31, 7.28], "Ga8": [3.06, 1.6, 0.74], "Ga10": [5.92, 2.02, 6.36], "Ga17": [3.63, 5.74, 10.08], "Ga19": [6.26, 4.52, 1.24], "Ga21": [9.1, 9.66, 6.51], "Ga30": [4.48, 10.33, 2.09], "Ga34": [7.3, 6.77, 3.3], "O43": [8.92, 7.78, 3.08], "O51": [5.61, 7.43, 3.82], "O54": [4.23, 1.5, 2.21], "O55": [2.31, 10.54, 1.36], "O58": [4.85, 8.36, 6.44], "O62": [6.66, 6.51, 1.55], "O65": [3.48, 5.93, 5.82], "O66": [3.59, 8.89, 2.97], "O69": [6.11, 0.09, 5.77], "O72": [7.97, 10.03, 7.96], "O74": [5.91, 1.65, 8.23], "O80": [5.33, 5.02, 10.09], "O85": [4.06, 6.97, 8.77], "O86": [7.55, 8.32, 6.2], "O91": [2.86, 10.09, 5.2], "O94": [5.9, 10.07, 3.31], "O96": [10.1, 8.21, 5.86], "Hf105": [4.74, 9.26, 4.75]}}, {"charge": "0", "unpaired_electrons": 1, "carriers": "some spread over the cell", "bonds_of_the_added_Hf": "O at 1.92, O at 2.02, O at 2.10, O at 2.15, O at 2.21, O at 2.22 Å", "atoms_with_most_spin": [{"atom": "Ga10", "spin": 0.02, "from_the_added_atom_angstrom": 3.9, "bonds": "O at 1.91, O at 1.93, O at 1.95, O at 2.01, O at 2.04 Å"}], "other_minima": [{"uncorrected_energy_over_this_in_hse06_ev": 0.39, "unpaired_electrons": 1, "carriers": "some trapped elsewhere in the film"}], "unpaired_electrons_tried_in_either_method": [1], "starts": {"HSE06": 4, "r²SCAN": 11}, "largest_force_ev_per_angstrom": 0.014, "relaxed_positions_of_atoms_that_moved_over_0.15_angstrom": {"Ga2": [1.72, 9.07, 2.86], "Ga3": [3.58, 7.23, 7.08], "Ga4": [6.36, 9.31, 7.28], "Ga8": [3.06, 1.59, 0.75], "Ga10": [5.92, 2.02, 6.36], "Ga17": [3.62, 5.74, 10.07], "Ga19": [6.24, 4.52, 1.23], "Ga21": [9.1, 9.66, 6.5], "Ga30": [4.49, 10.32, 2.09], "Ga34": [7.3, 6.74, 3.3], "O43": [8.92, 7.76, 3.08], "O51": [5.61, 7.42, 3.83], "O54": [4.23, 1.49, 2.21], "O55": [2.3, 10.53, 1.36], "O58": [4.85, 8.35, 6.45], "O62": [6.63, 6.52, 1.55], "O65": [3.48, 5.92, 5.82], "O69": [6.11, 0.08, 5.77], "O72": [7.97, 10.04, 7.96], "O74": [5.9, 1.65, 8.23], "O80": [5.31, 5.02, 10.08], "O85": [4.06, 6.97, 8.76], "O86": [7.55, 8.32, 6.2], "O91": [2.87, 10.08, 5.2], "O94": [5.92, 10.06, 3.31], "O96": [10.1, 8.21, 5.85], "Hf105": [4.75, 9.24, 4.75]}}, {"charge": "−1", "unpaired_electrons": 0, "carriers": "some trapped elsewhere in the film", "formation_energy_in_r2scan_ev": 1.26, "correction_included_in_hse06_ev": 0.03, "bonds_of_the_added_Hf": "O at 1.98, O at 2.06, O at 2.09, O at 2.16, O at 2.27, O at 2.27, O at 2.31 Å", "shortest_new_or_shortened_unbridged_contacts_between_the_films_cations": ["Ga4–Ga9 at 2.42 Å"], "trapped_pairs": [{"what": "a pair of electrons", "mainly_on": [{"atom": "Ga9", "share": 0.24, "from_the_added_atom_angstrom": 4.2, "bonds": "O at 1.88, O at 1.90, O at 1.95, Ga at 2.42 Å"}, {"atom": "Ga4", "share": 0.2, "from_the_added_atom_angstrom": 3.3, "bonds": "O at 1.86, O at 1.93, O at 1.99, Ga at 2.42 Å"}]}], "other_minima": [{"uncorrected_energy_over_this_in_hse06_ev": 0.6, "unpaired_electrons": 0, "carriers": "some spread over the cell"}, {"uncorrected_energy_over_this_in_hse06_ev": 0.71, "unpaired_electrons": 0, "carriers": "some spread over the cell"}, {"uncorrected_energy_over_this_in_hse06_ev": 1.31, "unpaired_electrons": 2, "carriers": "some away from the defect"}, {"uncorrected_energy_over_this_in_hse06_ev": 1.51, "unpaired_electrons": 2, "carriers": "some away from the defect"}], "unpaired_electrons_tried_in_either_method": [0, 2], "starts": {"HSE06": 5, "r²SCAN": 16}, "largest_force_ev_per_angstrom": 0.014, "relaxed_positions_of_atoms_that_moved_over_0.15_angstrom": {"Ga2": [1.8, 8.88, 2.97], "Ga3": [3.68, 7.24, 7.07], "Ga4": [6.65, 8.6, 7.49], "Ga5": [1.26, 9.8, 0.11], "Ga6": [9.59, 9.28, 1.98], "Ga8": [3.13, 1.68, 0.61], "Ga9": [7.77, 6.66, 6.57], "Ga10": [5.97, 1.98, 6.35], "Ga11": [7.33, 0.22, 4.11], "Ga13": [1.42, 4.02, 9.96], "Ga14": [7.86, 7.08, 0.59], "Ga15": [7.66, 3.66, 4.12], "Ga16": [5.54, 0.32, 9.57], "Ga17": [3.62, 5.73, 10.13], "Ga18": [9.47, 4.26, 1.86], "Ga19": [6.18, 4.19, 1.21], "Ga21": [9.26, 9.92, 6.46], "Ga23": [0.98, 8.05, 8.7], "Ga24": [3.7, 2.75, 8.25], "Ga25": [8.73, 10.0, 9.62], "Ga26": [7.27, 2.31, 9.33], "Ga28": [4.58, 7.08, 2.47], "Ga29": [9.12, 5.58, 9.18], "Ga30": [4.35, 10.36, 2.02], "Ga34": [7.3, 7.46, 3.66], "Ga35": [10.19, 0.87, 3.74], "Ga36": [5.0, 4.79, 5.83], "Ga37": [6.27, 5.37, 8.71], "Ga40": [1.34, 9.16, 5.91], "Ga41": [4.15, 8.49, 9.93], "O42": [0.55, 0.05, 6.78], "O43": [9.17, 7.77, 3.01], "O44": [-0.24, 0.3, 0.43], "O45": [7.4, 6.7, 9.36], "O47": [6.07, 5.79, 6.95], "O50": [9.51, 3.34, 3.67], "O51": [5.37, 7.34, 4.1], "O52": [3.96, 1.62, 9.69], "O53": [7.38, 0.58, 10.3], "O54": [4.23, 1.57, 2.11], "O55": [2.41, 10.63, 1.25], "O58": [4.9, 8.47, 6.56], "O60": [7.64, 4.5, 2.32], "O61": [4.36, 7.11, 0.68], "O62": [6.66, 7.06, 1.94], "O64": [10.45, 9.36, 8.93], "O65": [3.48, 5.85, 5.9], "O67": [2.32, 8.87, 9.71], "O69": [6.1, 0.32, 5.61], "O70": [5.59, 9.2, 8.9], "O71": [8.71, 0.26, 2.54], "O72": [8.07, 9.86, 7.85], "O73": [8.69, 8.7, 0.45], "O74": [6.06, 1.48, 8.19], "O75": [0.41, 10.06, 3.35], "O76": [9.27, 5.81, 0.57], "O77": [2.6, 1.9, 7.03], "O79": [8.96, 1.93, 8.49], "O80": [5.3, 4.94, 10.18], "O81": [4.94, 3.44, 7.1], "O82": [0.12, 6.74, 9.6], "O83": [6.66, 2.57, 0.46], "O84": [4.37, 2.1, 4.88], "O85": [4.1, 6.89, 8.77], "O86": [7.22, 8.96, 4.77], "O88": [1.95, 7.93, 7.16], "O90": [4.98, 9.86, 0.43], "O91": [2.87, 10.11, 5.24], "O92": [8.94, 0.57, 5.06], "O94": [5.82, 10.18, 3.11], "O96": [10.07, 8.37, 5.84], "O98": [9.01, 5.43, 7.31], "O99": [8.18, 6.21, 4.8], "O103": [1.44, 7.84, 4.46], "Hf105": [4.97, 9.28, 4.75]}}]}